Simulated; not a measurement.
{"formula": "CaMg2Ga", "space_group": "Cmcm", "property": "surface energy and work function", "of": {"face": "(0 0 1)", "termination": "Mg, with CaGa at 1.53 Å beneath it as cut"}, "method": {"name": "r²SCAN on a slab", "program": "dft", "known_error": "In our r²SCAN tests, work functions were 0.2 eV too low on average and up to 0.7 (37 faces of 16 crystals), and five elements' mean surface energies within 21% of measurement; compounds' are untested."}, "notes": ["The surface stress is rough: in our test on one face of a metal, it went from 0.8 to 1.9 N/m with the mesh and the thickness.", "The slab is bare and stoichiometric. A learned potential (PET-OMat) chose its cut and starting positions, from which r²SCAN relaxed it. A reconstruction may have been missed, and no other thickness was tried."], "values": {"surface_energy_J_per_m2": 0.9, "work_function_eV": 3.22, "tensile_surface_stress_averaged_over_directions_N_per_m": 0.4, "outer_atoms_move_out_from_slab_middle_A": {"Mg": -0.09}}, "structure": {"cell": {"a": 4.463, "b": 10.953, "c": 7.904}, "sites": [["Ca", "4c", 0, 0.0653, 0.25], ["Mg", "8f", 0, 0.3536, 0.0569], ["Ga", "4c", 0, 0.7779, 0.25]], "relaxed_in": "r²SCAN", "starting_structure": "a calculated one from the Alexandria database", "slab": {"atoms": 16, "thickness_A": 15.8, "surface_cell": {"a": 4.46, "b": 5.91, "gamma": 67.8}}}, "ground_state": {"method": "r²SCAN", "program": "dft", "energy_above_hull_meV_per_atom": 0, "magnetic_order": "none"}, "notes_on_the_results": {"notes": ["The cut breaks 16.4 Ca–Mg (3.41 Å), 12.3 Mg–Mg (3.31 to 3.33 Å) and 8.2 Mg–Ga (2.82 Å) bonds per nm², for the two new faces together."]}, "run_times": {"this_property": ["The learned potential PET-OMat, first guess at the structure, which DFT may not use (8 atoms): 10 s on 4 vCPUs (Intel Xeon).", "The learned potential PET-OMat, screening and relaxations of candidate slabs, 3 runs (at most 112 atoms): from 25 s (1 face) to 1.8 min (14 faces) on 16 vCPUs, summing to 3.0 min.", "r²SCAN relaxation in a fixed cell, 4 runs (cell with vacuum): from 23 s (24 atoms, 45 k-points, 4 steps) to 1.9 min (32 atoms, 35 k-points, 6 steps) on 16 vCPUs (Intel Xeon), summing to 3.2 min.", "r²SCAN single point, 8 runs: from 12 s (8 atoms, 1,521 k-points) to 1.7 min (32 atoms, 70 k-points, cell with vacuum) on 16 vCPUs (Intel Xeon), summing to 5.0 min.", "Together these used 3.0 vCPU-hours.", "These runs were for 4 cuts of its faces together."]}}